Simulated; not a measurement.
{"film": "amorphous In–Ga–Zn oxide (In:Ga:Zn = 2:3:1)", "defect": "one H in an oxygen vacancy", "series": "Single H atoms in oxygen vacancies in amorphous In–Ga–Zn oxide (In:Ga:Zn = 2:3:1), from site to site", "method": "Plane-wave PAW DFT in our DFT code, at the one k-point (¼, ¼, ¼) and at the film's own fixed lattice. r²SCAN found the structures, with the middle of a smooth cutoff at 330 eV in the searches and then at 540 eV. HSE06, DD-PBE0 and HISS are single points at those structures, at 510 eV. DD-PBE0 has 1/ε∞ = 0.282 of exact exchange, by the film's calculated ε∞, and HISS is a double range-separated hybrid. An even number of electrons was relaxed without spin, and then tested for a lower magnetic state in r²SCAN, but in the hybrids only at saddles with a narrow gap. \"HSE06, relaxed\" is no single point, but has each structure converged again in HSE06. At each charge DFT relaxed starting structures about the site, and for a full shell that stayed there a learned potential proposed more. The lowest form at the site was taken, which needn't be the lowest in the cell. Where hops were searched, it then settled, step by step, into any lower minimum that it reaches with its electrons kept, either over less than 0.2 eV or, if that minimum is no hop away, by a way no higher than its lowest hop. Values are for the settled form unless they say otherwise. Only forms with the H on metal were searched, and a hydroxyl beside trapped electrons may lie lower. Further electrons count as the defect's if a metal within 4.2 Å of the H has a good share of them, so their trap may be a new bond beside it. Some starts at −1 moved metals or an O by 1 to 3 Å to make room for one, and how fast such a form arises is unknown. The learned potential followed up only the first round of those starts, and only where that gave a new or lower form. A formation energy has the Fermi level at the conduction edge, counts O from ½O₂ and H from ½H₂ at rest, and has Kumagai and Oba's correction for a charge's images. A level (q/q′) is the Fermi level at which those charges tie. Levels are counted from the same method's conduction edge in the perfect cell, with its atoms at rest, so a negative one is in the gap and a positive one in the band. That edge is at Γ, from a 2×2×2 mesh. Electrons that spread over more than a quarter of the atoms are the band's, and give no value. Atoms' shares and charges, lengths and harmonic wavenumbers are r²SCAN's. A free energy adds the ideal gas and three modes for each atom that comes or goes, and no other change in the film's vibrations or edges. To see whether the glass itself had relaxed, each full shell's form was undone, with any missing O put back in the best of up to 25 holes. A form one hop away wasn't, and may include such a gain. It's the end of one of the lowest few hops, and others may end lower. In, Ga and Zn count as bonded to O within 2.65, 2.35 and 2.5 Å, and to H within 2.45, 2.2 and 2.25. A bond to O is broken or made if it passes that by 0.15 Å on both sides. Coordinates are in Å from the O, the vacant site, the H or the middle of two H.", "film's_making": "The film is modelled by 8 cubic, periodic and stoichiometric cells of 174 atoms, with no surface and no hydrogen of their own. A learned potential cooled each from a melt, at 10 K/ps from 1,900 to 700 K, at no pressure. r²SCAN relaxed the cells to zero pressure, though a cube keeps a shear stress of about 1 GPa, and aged them: it put a vacancy (neutral, and +2) or a proton at each O, or a hydride beside each metal atom, relaxed, undid that and relaxed again, and kept any form that was over 0.04 eV lower with no O–O or metal–metal bond. A wider search can still find lower ones. A sputtered or ALD film isn't made so, and its structure may differ.", "known_errors": "At 34 sites r²SCAN's search was repeated with twice the effort and another seed. Of their 60 forms, 49 kept their energy within 0.05 eV. Seven came out lower, by up to 0.4 eV (about 30% of r²SCAN's gap), and four higher, by up to 0.75. Forms in five compositions were relaxed again in cells eight times as large, in r²SCAN at the lower cutoff and with no new search. Some bare vacancies then gave their electrons to the band, and fell by 0.4 to 1.5 eV (30% of r²SCAN's gap or more), so the small cell can hold forms that a film wouldn't. They were all three neutral ones whose filled level lay within 0.3 eV of the conduction edge, three of 13 from there to 0.7, and seven of nine at +1 within 0.6, but none of 13 deeper forms. With electrons kept at the defect, 39 levels moved by 0.05 eV (root mean square; 4% of that gap), and 81 formation energies by 0.06, but 20 others, in which more than five atoms move over 0.5 Å, by 0.18 (15%). At the same structures, 16 r²SCAN levels differed in VASP by 0.04 eV, and 40 formation energies by 0.07 (root mean squares; 3 and 5% of the gap). From each method's conduction edge, 29 levels lay on average 0.57 eV higher in r²SCAN than in the RPA with G₀W₀'s edge, and 0.40 higher in HSE06 (19 and 14% of G₀W₀'s gap). DD-PBE0's and HISS's differed from the RPA's by 2 and 5% of it (root mean squares), though their gaps are 17% wider. Those tests were made before starts that rearrange the film were added at −1. With about twice the starts, that form's energy then stayed within 0.05 eV at 11 of 16 sites, fell at two, by up to 0.7 eV (about half of r²SCAN's gap), and rose at three, by up to 0.5. In cells eight times as large, 20 forms with two electrons trapped beside one H were relaxed again too. Five of the nine whose filled level lay over r²SCAN's conduction edge or within 0.3 eV of it gave them to the band, but none of 11 deeper ones. With their electrons kept, their levels moved by 0.05 eV (root mean square; 3% of r²SCAN's gap). ", "lab_check": "We found no measured thermodynamic level or formation energy of this defect in an amorphous film, so those and their trends with composition are unchecked. In crystalline ZnO, r²SCAN makes H on an O site a shallow donor, as is observed. Five of hydrogen's harmonic wavenumbers in crystalline ZnO and In₂O₃ were 5.3% from measured ones in r²SCAN (root mean square, with the stretches' anharmonicity taken out), which just misses our bar of 5%. This defect's two were 8% low and 5% high. HSE06's gap of amorphous InGaZnO₄ is 21% under measured ones, and DD-PBE0's and HISS's are 8 to 9% over.", "cell": {"atoms": "In24 Ga36 Zn12 O102", "side_Å": 12.95, "film's_density_g/cm³": 5.81}, "site": "cell 3, site 101 (Ga2Zn), an O that was chosen at random, apart from its cell's others", "that_O_in_the_perfect_film": {"its_metals_(and_how_many_O_each_has)": "Ga at 1.85 Å (4 O), Ga at 1.88 Å (4 O), Zn at 2.11 Å (5 O)", "Bader_charge_e": -1.3, "electron's_potential_energy_over_the_mean_at_O_eV": -0.13, "atoms_within_3.5_Å_xyz": "O 0.00 0.00 0.00; Ga 0.02 0.06 1.85; Ga 1.55 -0.34 -1.00; Zn -1.56 -1.03 -0.98; Zn -1.58 2.19 -0.49; O 0.67 -1.69 2.11; O -0.88 -0.23 -2.69; O -2.83 0.30 0.12; O -0.39 -2.86 -0.69; O 2.77 -1.14 0.21; O 0.13 2.90 -0.89; O 2.13 1.20 -1.91; O 1.11 1.24 2.71; Ga -0.27 -2.98 1.14; O -1.48 0.12 2.87; O 1.58 -1.57 -2.41"}, "cell's_gap_eV": {"r²SCAN": 1.6, "HSE06": 2.73, "DD-PBE0": 3.75, "HISS": 3.66, "HSE06, relaxed": 2.84}, "calculated_static_permittivity_in_the_correction": 12.9, "charges": [{"charge": "+1", "starting_structures": "28", "hydrogen_is": "H on metal", "hydrogen": [{"nearest_O_Å": 2.479, "its_metals": "Ga at 1.58 Å (3 O), Ga at 2.10 Å (4 O)", "Bader_charge_e": -0.44}], "from_the_chosen_site_Å": 0.64, "film's_change": {"furthest_move": "O by 1.25 Å", "move_over_0.5_Å": "3 O, 1 In and 1 Zn", "bonds_broken": "1 In–O and 1 Ga–O", "bonds_made": "1 In–O, 1 Ga–O and 1 Zn–O"}, "atoms_within_3.5_Å_xyz": "H 0.00 0.00 0.00; Ga 1.22 -0.42 -0.92; Ga -0.74 0.11 1.96; O -2.32 0.09 0.87; Zn -2.10 -1.16 -0.80; O 0.08 -1.56 2.07; O 2.36 -1.25 0.31; O 1.69 1.13 -1.86; O -1.35 -0.30 -2.40; O -0.31 2.81 -0.61; O 0.10 1.67 2.36; O -0.91 -2.79 -0.53; O 1.15 -1.67 -2.32; Zn -2.10 2.38 -0.22; Ga 1.95 -1.62 2.08; Ga -0.83 -3.03 1.30", "H's_wavenumbers_cm⁻¹": [1818, 802, 619], "formation_energy_eV": {"r²SCAN": 3.03, "HSE06": 2.98, "DD-PBE0": 3.4, "HISS": 3.42, "HSE06, relaxed": 3.07}, "of_which_the_images'_correction_in_r²SCAN_eV": 0.12, "to_add_for_a_free_energy_eV": {"for its O, against 0.2 bar of O₂": {"100 °C": -0.39}, "for its H, against 0.05 bar of H₂": {"100 °C": 0.32}, "note": "Those two gases can't be in equilibrium together. In H₂, water sets a far lower potential for O, which wasn't calculated."}}, {"charge": "0", "starting_structures": "11, of which 4 gave electrons to the conduction band", "hydrogen_is": "H on metal", "hydrogen": [{"nearest_O_Å": 2.244, "its_metals": "Ga at 1.54 Å (3 O)", "Bader_charge_e": -0.41}], "trapped_electrons": {"of_the_highest_filled_level": "In with 3 O has 33% (and gains 0.48 e), Zn with 3 O has 10% (and gains 0.12 e)", "closest_of_those_metals": "In–Zn at 3.18 Å, against 3.20 in the perfect film"}, "from_the_chosen_site_Å": 0.67, "film's_change": {"furthest_move": "O by 3.41 Å", "move_over_0.5_Å": "4 O and 1 Zn", "bonds_broken": "2 In–O and 2 Zn–O", "bonds_made": "1 In–O, 2 Ga–O and 2 Zn–O"}, "trapped_electrons'_Kohn–Sham_level_eV": {"r²SCAN": -0.81, "HSE06": -1.42, "DD-PBE0": -2.34, "HISS": -2.03, "HSE06, relaxed": -1.53}, "formation_energy_eV": {"r²SCAN": 4.06, "HSE06": 3.97, "DD-PBE0": 3.99, "HISS": 4.21, "HSE06, relaxed": 3.99}}, {"charge": "−1", "starting_structures": "65, of which 28 gave electrons to the conduction band, 3 went to another place or bonding and 2 trapped their charge elsewhere in the film", "hydrogen_is": "H on metal", "hydrogen": [{"nearest_O_Å": 2.26, "its_metals": "Ga at 1.53 Å (3 O)", "Bader_charge_e": -0.41}], "trapped_electrons": {"of_the_highest_filled_level": "In with 3 O has 26% (and gains 0.78 e), Zn with 3 O has 17% (and gains 0.30 e)", "closest_of_those_metals": "In–Zn at 2.74 Å, against 3.20 in the perfect film"}, "from_the_chosen_site_Å": 0.68, "film's_change": {"furthest_move": "O by 3.44 Å", "move_over_0.5_Å": "4 O and 1 Zn", "bonds_broken": "2 In–O and 2 Zn–O", "bonds_made": "1 In–O, 2 Ga–O and 2 Zn–O"}, "atoms_within_3.5_Å_xyz": "H 0.00 0.00 0.00; Ga 1.17 -0.39 -0.91; O -2.01 0.32 0.97; Ga -0.74 0.06 2.29; Zn -2.24 -1.03 -0.70; O 0.09 -1.59 2.10; O 2.37 -1.22 0.28; O 1.53 1.28 -1.81; O -1.38 -0.29 -2.35; O -1.02 -2.76 -0.52; Zn -1.99 2.29 0.09; O 1.14 -1.62 -2.32; O 0.43 1.30 2.90; Ga 1.96 -1.61 2.04; Ga -0.89 -2.98 1.31", "H's_wavenumbers_cm⁻¹": [2076, 740, 550], "trapped_electrons'_Kohn–Sham_level_eV": {"r²SCAN": -0.61, "HSE06": -1.24, "DD-PBE0": -2.15, "HISS": -1.79, "HSE06, relaxed": -1.34}, "formation_energy_eV": {"r²SCAN": 3.72, "HSE06": 3.33, "DD-PBE0": 2.91, "HISS": 3.15, "HSE06, relaxed": 3.3}, "of_which_the_images'_correction_in_r²SCAN_eV": 0.07, "to_add_for_a_free_energy_eV": {"for its O, against 0.2 bar of O₂": {"100 °C": -0.39}, "for its H, against 0.05 bar of H₂": {"100 °C": 0.32}, "note": "Those two gases can't be in equilibrium together. In H₂, water sets a far lower potential for O, which wasn't calculated."}}], "level_(+1/−1)_from_the_conduction_edge_eV": {"r²SCAN": 0.35, "HSE06": 0.17, "DD-PBE0": -0.25, "HISS": -0.14, "HSE06, relaxed": 0.12}, "stable_charge_at_the_conduction_edge,_before_any_hop": {"r²SCAN": "+1", "HSE06": "+1", "DD-PBE0": "−1", "HISS": "−1", "HSE06, relaxed": "+1"}, "those_methods_agree_on_it": false, "formation_energy_of_this_site's_vacancy_with_no_H,_before_any_settling_elsewhere,_by_charge_eV": {"+2": {"r²SCAN": 2.64, "HSE06": 2.76, "DD-PBE0": 3.59, "HISS": 3.51, "HSE06, relaxed": 2.89}, "0": {"r²SCAN": 3.7, "HSE06": 3.43, "DD-PBE0": 3.46, "HISS": 3.64, "HSE06, relaxed": 3.45}}, "energy_of_filling_it_from_H₂,_for_each_H,_with_electrons_at_the_conduction_edge_eV": {"from charge 0 to +1": {"r²SCAN": -0.67, "HSE06": -0.44, "DD-PBE0": -0.06, "HISS": -0.23, "HSE06, relaxed": -0.38}, "from charge +2 to +1": {"r²SCAN": 0.39, "HSE06": 0.23, "DD-PBE0": -0.19, "HISS": -0.09, "HSE06, relaxed": 0.18}}, "notes": ["At charge +1, the film doesn't go back once the defect is undone, but in r²SCAN stays 0.12 eV over where it began.", "At charge −1, the film doesn't go back once the defect is undone, but in r²SCAN stays 0.12 eV over where it began."], "note_on_the_runs": "A run of rough relaxations has up to four, with the time of all and the steps of the longest.", "run_times": ["rough r²SCAN relaxations of a search, in our DFT code, 19 runs (174 atoms): 38 to 440 s each on 8 vCPUs (AMD EPYC).", "relaxations with a learned potential, and not DFT, 2 runs (174 atoms): 8 to 9 s each on one shared H100.", "rough r²SCAN relaxations of a search, in our DFT code, 33 runs (174 atoms): 176 to 4,561 s each on 4 vCPUs (AMD EPYC, Intel Xeon).", "r²SCAN relaxation and single point, in our DFT code, 6 runs (174 atoms): 216 to 1,055 s each on 8 vCPUs (AMD EPYC, Intel Xeon).", "single points in HSE06, DD-PBE0, HISS, with the search for lower states, in our DFT code (174 atoms): 1,307 s on 16 vCPUs (AMD EPYC).", "HSE06 relaxation and single point, in our DFT code (174 atoms): 609 s on 16 vCPUs (AMD EPYC).", "r²SCAN force constants by finite differences, in our DFT code, 3 runs (174 atoms): 210 to 363 s each on 8 vCPUs (AMD EPYC, Intel Xeon).", "single points in HSE06, DD-PBE0, HISS, with the search for lower states, in our DFT code, 3 runs (174 atoms): 43 to 165 s each on one H100.", "HSE06 relaxation and single point, in our DFT code, 3 runs (174 atoms): 25 to 81 s each on one H100.", "the molecule O₂ in each method, in our DFT code (2 atoms): 42 s on one H200.", "the molecule H₂ in each method, in our DFT code (2 atoms): 59 s on one H200.", "single points in r²SCAN, HSE06, DD-PBE0, HISS, with the search for lower states, in our DFT code (174 atoms): 139 s on one H100.", "single points in HSE06, with the search for lower states, in our DFT code (174 atoms): 41 s on one H100."]}